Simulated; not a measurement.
{"formula": "ScMn6AlGe5", "space_group": "P-6m2", "property": "altermagnetism and spin splitting", "method": {"name": "r²SCAN", "program": "dft", "known_error": "Its classing of a given order agreed with a second analysis for all 137 antiferromagnets in our tests, so it is as sure as the calculated order and structure."}, "notes": ["The remaining notes are on the crystal's structure and ground state.", "r²SCAN can give a metal moments that are too large, or that the real one lacks, and can choose the wrong order.", "r²SCAN's large moments on Mn made several metals' volumes over 5% too large in our tests."], "caution": "The crystal's structure or ground state is in some doubt; see the notes after the results.", "values": {"is_altermagnet": false, "largest_spin_moment_within_a_sphere_μB": 3.05, "best_other_order_less_best_altermagnet_meV_per_magnetic_atom": -56}, "structure": {"cell": {"a": 5.157, "c": 8.246}, "sites": [["Sc", "1a", 0, 0, 0], ["Mn", "6n", 0.5009, 0.4991, 0.2474], ["Al", "1d", "1/3", "2/3", 0.5], ["Ge", "1c", "1/3", "2/3", 0], ["Ge", "1e", "2/3", "1/3", 0], ["Ge", "1f", "2/3", "1/3", 0.5], ["Ge", "2g", 0, 0, 0.341]], "relaxed_in": "r²SCAN", "starting_structure": "a calculated one, made by putting other elements into a structure from the Materials Project or the Crystallography Open Database and relaxing it with the learned potential PET-OMat"}, "ground_state": {"method": "r²SCAN", "program": "dft", "energy_above_hull_meV_per_atom": 26, "magnetic_order": "antiferromagnetic"}, "notes_on_the_results": {"notes": ["In the calculated order, spins are opposed in 2/3 of the Mn–Mn pairs at 2.56 Å and in none at 2.59 Å. The real crystal's pattern can be another.", "It isn't an altermagnet, since a translation takes one spin's atoms to the other's, which makes the two spins' bands the same at every k-point. Of the orders that were searched, the best altermagnet lies 56 meV per Mn higher. That compares the best order of each sort on the structure and k-points of the search's rougher runs, and so leaves out what each gains by relaxing.", "The remaining notes are on the crystal's structure and ground state.", "In its magnetic order, a distortion shifts atoms by up to 0.09 Å, which is averaged out in the structure that is given."]}}